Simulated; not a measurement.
{"series": "the passivants of one O vacancy (at O117, a vacancy of O) in a stack of amorphous Al₂O₃ on amorphous InGaZnO₄, by the passivant", "what_changes": "the passivant", "about": "These values are gathered from the members' own records, and the series may have further members that aren't given here. A pair of members is compared in the methods that have both. The methods disagree on it if two put it in opposite orders, each by more than any stated margin, and it's otherwise too close to tell if one is within that margin. Signs are counted likewise. A percentage is null where the mean size is within the margin. Agreement between methods doesn't show that they're right.", "quantities": [{"quantity": "the binding energy against the free atoms or radicals, in eV, with the Fermi level at mid-gap in amorphous InGaZnO₄", "methods_and_checks": ["Plane-wave PAW DFT, with waves that fade out about a cutoff of 510 eV and end at 561, the one k-point (¼, ¼, ¼) and 0.01 eV of Gaussian smearing. The meta-GGA r²SCAN and the screened hybrid HSE06 each relaxed all the atoms, at a fixed lattice. The learned potential PET-MAD proposed the forms. Each defect is in its lowest held charge, and a group such as OH is whole unless a note says otherwise. A layer's band edges are calculated apart, in the same functional on a k-mesh, and lined up by the potential at its inner atoms. They are the bulk material's, and lack a thin layer's confinement, though a monolayer's are those of the lone sheet. A crystal's have r²SCAN's shift from spin–orbit coupling, which nothing else has, and a glass's lie in the tails of its bands. Against 10 measured activation energies of H₂'s reaction with dangling bonds and of the H's loss, with zero-point terms, HSE06 was 0.35 eV off on average (16% of their size). That missed our marks, but beat predicting no change between like cases. The others' mean misses were: HISS 0.36 eV (17%), r²SCAN 0.39 eV (18%). At the Si and Ge of a channel, its barriers counted from H₂ in the gas were on average 0.33 eV too low (21%), and its energies to free an H atom 0.48 eV too high (18%). Some of the measured barriers count from H₂ dissolved in the oxide, which could move that first error by 0.1 eV (6%) either way. Those are all in Si, SiGe, SiC or SiO₂, and no other material's, passivant's or step's energy was checked. r²SCAN's anharmonic X–H stretches were on average 2.6% from 12 measured ones, some of them on free surfaces. That failed our check, as it did no better between like cases than predicting no change. Against 10 measured levels of dangling bonds at Si and SiC under SiO₂, HSE06 was 0.58 eV off on average (28% of the gap). That failed our check, as it did no better between like cases than predicting no change. On Si its +1/0 levels were on average 0.31 eV too low (28%), and its 0/−1 levels 0.13 eV too high (12%). On SiC those of a C adatom over a second-layer C, which may not be the measured centre, were 2.01 eV too high (62%). Against 46 measured levels of main-group defects in bulk crystals, placed in the middle of such stacks' channels, HSE06 gave a value for 43, and was 0.13 eV off on average (7% of the gap). That missed our marks, but beat predicting no change between like cases. Against 24 measured levels of transition metals placed likewise, HSE06 was 0.18 eV off on average (13% of the gap). That passed our check. Against 9 measured levels in insulators, which are less surely assigned, HSE06 gave a value for 7, and was 0.54 eV off on average (8% of the insulator's calculated gap), mostly too low. That missed our marks, but beat predicting no change between like cases. Against 36 measured valence offsets at insulators, HSE06 was 0.73 eV off on average (36% of their size), mostly too low. That missed our marks, but beat predicting no change between like cases. HSE06's isotropic hyperfine couplings were a median of 22% from 9 measured ones. That missed our marks, but beat predicting no change between like cases. For amorphous Al₂O₃ on amorphous InGaZnO₄, the HSE06 barrier for holes from amorphous InGaZnO₄ into amorphous Al₂O₃, as a mean over its interfaces, is 1.21 eV (127%) under one laboratory's measurement, and has the opposite sign, so which side's band edge is the higher is probably wrong here."], "members": [{"member": "2 F", "note": "At mid-gap HSE06 has the charge +2 when bare, and 0 with the passivant. Bare: In r²SCAN charge +2 lies 1.20 eV lower, by its relaxation alone, once the defect has moved to a site nearby, which isn't counted here. ", "HSE06": 6.77, "HISS": 7.04, "r²SCAN": 8.13}, {"member": "2 H", "note": "At mid-gap HSE06 has the charge +2 when bare, and +4 with the passivant. In HSE06's charge +4 the passivant has left the vacancy's neighbours, and bonds only to O78 and O130. That charge's energies and levels are those of the open vacancy with the passivant beside it. In HSE06's charge +3 the passivant has left the vacancy's neighbours, and bonds only to O78 and O130. That charge's energies and levels are those of the open vacancy with the passivant beside it. Bare: In r²SCAN charge +2 lies 1.22 eV lower, by its relaxation alone, once the defect has moved to a site nearby, which isn't counted here. With the passivant: In HSE06's charge +4 the stack has rebonded well beyond the defect, and an atom over 5 Å away has moved by over 1 Å. Its energy and levels include that rearrangement.", "HSE06": 7.27, "HISS": 7.66, "r²SCAN": 6.57}, {"member": "Cl", "note": "At mid-gap HSE06 has the charge +2 when bare, and +1 with the passivant. Bare: In r²SCAN charge +2 lies 1.20 eV lower, by its relaxation alone, once the defect has moved to a site nearby, which isn't counted here. ", "HISS": 2.44}, {"member": "F", "note": "At mid-gap HSE06 has the charge +2 when bare, and +1 with the passivant. Bare: In r²SCAN charge +2 lies 1.20 eV lower, by its relaxation alone, once the defect has moved to a site nearby, which isn't counted here. ", "HSE06": 4.27, "HISS": 4.51, "r²SCAN": 4.88}, {"member": "H", "note": "At mid-gap HSE06 has the charge +2 when bare, and +3 with the passivant. In HSE06's charge +3 the passivant has left the vacancy's neighbours, and bonds only to O130. That charge's energies and levels are those of the open vacancy with the passivant beside it. Bare: In r²SCAN charge +2 lies 1.20 eV lower, by its relaxation alone, once the defect has moved to a site nearby, which isn't counted here. With the passivant: In r²SCAN charge +3 lies 0.25 eV lower, by its relaxation alone, once the defect has moved to a site nearby, which isn't counted here.", "HSE06": 4.32, "HISS": 4.62, "r²SCAN": 3.9}, {"member": "H and F", "note": "At mid-gap HSE06 has the charge +2 when bare, and +2 with the passivant. Bare: In r²SCAN charge +2 lies 1.20 eV lower, by its relaxation alone, once the defect has moved to a site nearby, which isn't counted here. ", "HSE06": 8.4, "HISS": 8.8, "r²SCAN": 8.65}, {"member": "N", "note": "At mid-gap HSE06 has the charge +2 when bare, and +4 with the passivant. In HSE06's charge +5 the passivated vacancy has moved or spread, by the test that the bare one has. Such a charge's energies and levels include that rearrangement. Bare: In r²SCAN charge +2 lies 1.22 eV lower, by its relaxation alone, once the defect has moved to a site nearby, which isn't counted here. With the passivant: In r²SCAN charge +3 lies 0.18 eV lower, by its relaxation alone, once the defect has moved to a site nearby, which isn't counted here. With the passivant: In HSE06 these atoms have left their sites in the clean stack, by up to 2.9 Å: in charge +5, N271 and O130; in charge +4 and +3, O130. The energies and levels of such a charge include that rearrangement. With the passivant: In charge +5 the atoms ended in different forms in HSE06 and r²SCAN, so part of their difference is one of structure. With the passivant: In HSE06's charge +5, +4 and −1 the stack has rebonded well beyond the defect, and an atom over 5 Å away has moved by over 1 Å. Its energy and levels include that rearrangement. ", "r²SCAN": 2.57}, {"member": "NH", "note": "At mid-gap HSE06 has the charge +2 when bare, and +2 with the passivant. In HSE06's charge +6 the group has come apart, as H272 has left it. In HSE06's charge +5 the group has come apart, as H272 has left it. In HSE06's charge +4 the passivant has left the vacancy's neighbours, and bonds only to O106 and O70. The vacancy has itself moved or spread, so that charge's energies and levels include a rearrangement, which the bare defect's may lack. Bare: In r²SCAN charge +2 lies 1.22 eV lower, by its relaxation alone, once the defect has moved to a site nearby, which isn't counted here. With the passivant: In HSE06 these atoms have left their sites in the clean stack, by up to 1.8 Å: in charge +6 and +5, O70 and O245; in charge +4, O130. The energies and levels of such a charge include that rearrangement. With the passivant: In charge +2 the atoms ended in different forms in HSE06 and r²SCAN, so part of their difference is one of structure. With the passivant: In HSE06's charge +6 and +5 the stack has rebonded well beyond the defect, and an atom over 5 Å away has moved by over 1 Å. Its energy and levels include that rearrangement. With the passivant: In HSE06 the far atoms' potential fits the model of charge +6 and +5 poorly, so its correction is less sure.", "HSE06": 3.09, "HISS": 3.45, "r²SCAN": 3.01}, {"member": "S", "note": "At mid-gap HSE06 has the charge +2 when bare, and +6 with the passivant. Bare: In r²SCAN charge +2 lies 1.22 eV lower, by its relaxation alone, once the defect has moved to a site nearby, which isn't counted here. With the passivant: In HSE06 these atoms have left their sites in the clean stack, by up to 1.8 Å: in charge +6, In31 and O130. The energies and levels of such a charge include that rearrangement. With the passivant: In HSE06's charge +6 the stack has rebonded well beyond the defect, and an atom over 5 Å away has moved by over 1 Å. Its energy and levels include that rearrangement. "}]}, {"quantity": "the energy that passivation takes up, in eV, with atoms exchanged with their elements and the Fermi level at mid-gap in amorphous InGaZnO₄", "methods_and_checks": ["Plane-wave PAW DFT, with waves that fade out about a cutoff of 510 eV and end at 561, the one k-point (¼, ¼, ¼) and 0.01 eV of Gaussian smearing. The meta-GGA r²SCAN and the screened hybrid HSE06 each relaxed all the atoms, at a fixed lattice. The learned potential PET-MAD proposed the forms. Each defect is in its lowest held charge, and a group such as OH is whole unless a note says otherwise. A layer's band edges are calculated apart, in the same functional on a k-mesh, and lined up by the potential at its inner atoms. They are the bulk material's, and lack a thin layer's confinement, though a monolayer's are those of the lone sheet. A crystal's have r²SCAN's shift from spin–orbit coupling, which nothing else has, and a glass's lie in the tails of its bands. Against 10 measured activation energies of H₂'s reaction with dangling bonds and of the H's loss, with zero-point terms, HSE06 was 0.35 eV off on average (16% of their size). That missed our marks, but beat predicting no change between like cases. The others' mean misses were: HISS 0.36 eV (17%), r²SCAN 0.39 eV (18%). At the Si and Ge of a channel, its barriers counted from H₂ in the gas were on average 0.33 eV too low (21%), and its energies to free an H atom 0.48 eV too high (18%). Some of the measured barriers count from H₂ dissolved in the oxide, which could move that first error by 0.1 eV (6%) either way. Those are all in Si, SiGe, SiC or SiO₂, and no other material's, passivant's or step's energy was checked. r²SCAN's anharmonic X–H stretches were on average 2.6% from 12 measured ones, some of them on free surfaces. That failed our check, as it did no better between like cases than predicting no change. Against 10 measured levels of dangling bonds at Si and SiC under SiO₂, HSE06 was 0.58 eV off on average (28% of the gap). That failed our check, as it did no better between like cases than predicting no change. On Si its +1/0 levels were on average 0.31 eV too low (28%), and its 0/−1 levels 0.13 eV too high (12%). On SiC those of a C adatom over a second-layer C, which may not be the measured centre, were 2.01 eV too high (62%). Against 46 measured levels of main-group defects in bulk crystals, placed in the middle of such stacks' channels, HSE06 gave a value for 43, and was 0.13 eV off on average (7% of the gap). That missed our marks, but beat predicting no change between like cases. Against 24 measured levels of transition metals placed likewise, HSE06 was 0.18 eV off on average (13% of the gap). That passed our check. Against 9 measured levels in insulators, which are less surely assigned, HSE06 gave a value for 7, and was 0.54 eV off on average (8% of the insulator's calculated gap), mostly too low. That missed our marks, but beat predicting no change between like cases. Against 36 measured valence offsets at insulators, HSE06 was 0.73 eV off on average (36% of their size), mostly too low. That missed our marks, but beat predicting no change between like cases. HSE06's isotropic hyperfine couplings were a median of 22% from 9 measured ones. That missed our marks, but beat predicting no change between like cases. For amorphous Al₂O₃ on amorphous InGaZnO₄, the HSE06 barrier for holes from amorphous InGaZnO₄ into amorphous Al₂O₃, as a mean over its interfaces, is 1.21 eV (127%) under one laboratory's measurement, and has the opposite sign, so which side's band edge is the higher is probably wrong here."], "members": [{"member": "2 F", "note": "At mid-gap HSE06 has the charge +2 when bare, and 0 with the passivant. Bare: In r²SCAN charge +2 lies 1.20 eV lower, by its relaxation alone, once the defect has moved to a site nearby, which isn't counted here. ", "HSE06": -5.21, "HISS": -5.74, "r²SCAN": -6.42}, {"member": "2 H", "note": "At mid-gap HSE06 has the charge +2 when bare, and +4 with the passivant. In HSE06's charge +4 the passivant has left the vacancy's neighbours, and bonds only to O78 and O130. That charge's energies and levels are those of the open vacancy with the passivant beside it. In HSE06's charge +3 the passivant has left the vacancy's neighbours, and bonds only to O78 and O130. That charge's energies and levels are those of the open vacancy with the passivant beside it. Bare: In r²SCAN charge +2 lies 1.22 eV lower, by its relaxation alone, once the defect has moved to a site nearby, which isn't counted here. With the passivant: In HSE06's charge +4 the stack has rebonded well beyond the defect, and an atom over 5 Å away has moved by over 1 Å. Its energy and levels include that rearrangement."}, {"member": "2 N in place of 2 O beside it", "note": "At mid-gap HSE06 has the charge +2 when bare, and +2 with the passivant. Bare: In r²SCAN charge +2 lies 1.19 eV lower, by its relaxation alone, once the defect has moved to a site nearby, which isn't counted here. With the passivant: In HSE06's charge +4 every held start rebonded, so that the defect left the site at which it was made, or spread into the glass. A level to a charge that stayed includes that rearrangement, which needn't be undone when the carrier returns. ", "HSE06": 7.62, "HISS": 7.83, "r²SCAN": 7.83}, {"member": "Cl", "note": "At mid-gap HSE06 has the charge +2 when bare, and +1 with the passivant. Bare: In r²SCAN charge +2 lies 1.20 eV lower, by its relaxation alone, once the defect has moved to a site nearby, which isn't counted here. ", "HSE06": -0.88, "HISS": -1.24, "r²SCAN": -1.43}, {"member": "F", "note": "At mid-gap HSE06 has the charge +2 when bare, and +1 with the passivant. Bare: In r²SCAN charge +2 lies 1.20 eV lower, by its relaxation alone, once the defect has moved to a site nearby, which isn't counted here. ", "HSE06": -3.49, "HISS": -3.86, "r²SCAN": -4.02}, {"member": "H", "note": "At mid-gap HSE06 has the charge +2 when bare, and +3 with the passivant. In HSE06's charge +3 the passivant has left the vacancy's neighbours, and bonds only to O130. That charge's energies and levels are those of the open vacancy with the passivant beside it. Bare: In r²SCAN charge +2 lies 1.20 eV lower, by its relaxation alone, once the defect has moved to a site nearby, which isn't counted here. With the passivant: In r²SCAN charge +3 lies 0.25 eV lower, by its relaxation alone, once the defect has moved to a site nearby, which isn't counted here."}, {"member": "H and F", "note": "At mid-gap HSE06 has the charge +2 when bare, and +2 with the passivant. Bare: In r²SCAN charge +2 lies 1.20 eV lower, by its relaxation alone, once the defect has moved to a site nearby, which isn't counted here. ", "HSE06": -5.35, "HISS": -5.89, "r²SCAN": -5.46}, {"member": "N", "note": "At mid-gap HSE06 has the charge +2 when bare, and +4 with the passivant. In HSE06's charge +5 the passivated vacancy has moved or spread, by the test that the bare one has. Such a charge's energies and levels include that rearrangement. Bare: In r²SCAN charge +2 lies 1.22 eV lower, by its relaxation alone, once the defect has moved to a site nearby, which isn't counted here. With the passivant: In r²SCAN charge +3 lies 0.18 eV lower, by its relaxation alone, once the defect has moved to a site nearby, which isn't counted here. With the passivant: In HSE06 these atoms have left their sites in the clean stack, by up to 2.9 Å: in charge +5, N271 and O130; in charge +4 and +3, O130. The energies and levels of such a charge include that rearrangement. With the passivant: In charge +5 the atoms ended in different forms in HSE06 and r²SCAN, so part of their difference is one of structure. With the passivant: In HSE06's charge +5, +4 and −1 the stack has rebonded well beyond the defect, and an atom over 5 Å away has moved by over 1 Å. Its energy and levels include that rearrangement. ", "r²SCAN": 2.22}, {"member": "NH", "note": "At mid-gap HSE06 has the charge +2 when bare, and +2 with the passivant. In HSE06's charge +6 the group has come apart, as H272 has left it. In HSE06's charge +5 the group has come apart, as H272 has left it. In HSE06's charge +4 the passivant has left the vacancy's neighbours, and bonds only to O106 and O70. The vacancy has itself moved or spread, so that charge's energies and levels include a rearrangement, which the bare defect's may lack. Bare: In r²SCAN charge +2 lies 1.22 eV lower, by its relaxation alone, once the defect has moved to a site nearby, which isn't counted here. With the passivant: In HSE06 these atoms have left their sites in the clean stack, by up to 1.8 Å: in charge +6 and +5, O70 and O245; in charge +4, O130. The energies and levels of such a charge include that rearrangement. With the passivant: In charge +2 the atoms ended in different forms in HSE06 and r²SCAN, so part of their difference is one of structure. With the passivant: In HSE06's charge +6 and +5 the stack has rebonded well beyond the defect, and an atom over 5 Å away has moved by over 1 Å. Its energy and levels include that rearrangement. With the passivant: In HSE06 the far atoms' potential fits the model of charge +6 and +5 poorly, so its correction is less sure.", "HSE06": 0.37, "HISS": -0.14, "r²SCAN": 0.45}, {"member": "S", "note": "At mid-gap HSE06 has the charge +2 when bare, and +6 with the passivant. Bare: In r²SCAN charge +2 lies 1.22 eV lower, by its relaxation alone, once the defect has moved to a site nearby, which isn't counted here. With the passivant: In HSE06 these atoms have left their sites in the clean stack, by up to 1.8 Å: in charge +6, In31 and O130. The energies and levels of such a charge include that rearrangement. With the passivant: In HSE06's charge +6 the stack has rebonded well beyond the defect, and an atom over 5 Å away has moved by over 1 Å. Its energy and levels include that rearrangement. ", "r²SCAN": -0.07}]}, {"quantity": "the level +4/+3 with the passivant, in eV over the valence edge of amorphous InGaZnO₄", "methods_and_checks": ["Plane-wave PAW DFT, with waves that fade out about a cutoff of 510 eV and end at 561, the one k-point (¼, ¼, ¼) and 0.01 eV of Gaussian smearing. The meta-GGA r²SCAN and the screened hybrid HSE06 each relaxed all the atoms, at a fixed lattice. The learned potential PET-MAD proposed the forms. Each defect is in its lowest held charge, and a group such as OH is whole unless a note says otherwise. A layer's band edges are calculated apart, in the same functional on a k-mesh, and lined up by the potential at its inner atoms. They are the bulk material's, and lack a thin layer's confinement, though a monolayer's are those of the lone sheet. A crystal's have r²SCAN's shift from spin–orbit coupling, which nothing else has, and a glass's lie in the tails of its bands. Against 10 measured activation energies of H₂'s reaction with dangling bonds and of the H's loss, with zero-point terms, HSE06 was 0.35 eV off on average (16% of their size). That missed our marks, but beat predicting no change between like cases. The others' mean misses were: HISS 0.36 eV (17%), r²SCAN 0.39 eV (18%). At the Si and Ge of a channel, its barriers counted from H₂ in the gas were on average 0.33 eV too low (21%), and its energies to free an H atom 0.48 eV too high (18%). Some of the measured barriers count from H₂ dissolved in the oxide, which could move that first error by 0.1 eV (6%) either way. Those are all in Si, SiGe, SiC or SiO₂, and no other material's, passivant's or step's energy was checked. r²SCAN's anharmonic X–H stretches were on average 2.6% from 12 measured ones, some of them on free surfaces. That failed our check, as it did no better between like cases than predicting no change. Against 10 measured levels of dangling bonds at Si and SiC under SiO₂, HSE06 was 0.58 eV off on average (28% of the gap). That failed our check, as it did no better between like cases than predicting no change. On Si its +1/0 levels were on average 0.31 eV too low (28%), and its 0/−1 levels 0.13 eV too high (12%). On SiC those of a C adatom over a second-layer C, which may not be the measured centre, were 2.01 eV too high (62%). Against 46 measured levels of main-group defects in bulk crystals, placed in the middle of such stacks' channels, HSE06 gave a value for 43, and was 0.13 eV off on average (7% of the gap). That missed our marks, but beat predicting no change between like cases. Against 24 measured levels of transition metals placed likewise, HSE06 was 0.18 eV off on average (13% of the gap). That passed our check. Against 9 measured levels in insulators, which are less surely assigned, HSE06 gave a value for 7, and was 0.54 eV off on average (8% of the insulator's calculated gap), mostly too low. That missed our marks, but beat predicting no change between like cases. Against 36 measured valence offsets at insulators, HSE06 was 0.73 eV off on average (36% of their size), mostly too low. That missed our marks, but beat predicting no change between like cases. HSE06's isotropic hyperfine couplings were a median of 22% from 9 measured ones. That missed our marks, but beat predicting no change between like cases. For amorphous Al₂O₃ on amorphous InGaZnO₄, the HSE06 barrier for holes from amorphous InGaZnO₄ into amorphous Al₂O₃, as a mean over its interfaces, is 1.21 eV (127%) under one laboratory's measurement, and has the opposite sign, so which side's band edge is the higher is probably wrong here."], "members": [{"member": "2 H", "note": "In HSE06 these two charges are never the lowest together. In HSE06's charge +4 the passivant has left the vacancy's neighbours, and bonds only to O78 and O130. That charge's energies and levels are those of the open vacancy with the passivant beside it. In HSE06's charge +3 the passivant has left the vacancy's neighbours, and bonds only to O78 and O130. That charge's energies and levels are those of the open vacancy with the passivant beside it. Bare: In r²SCAN charge +2 lies 1.22 eV lower, by its relaxation alone, once the defect has moved to a site nearby, which isn't counted here. With the passivant: In HSE06's charge +4 the stack has rebonded well beyond the defect, and an atom over 5 Å away has moved by over 1 Å. Its energy and levels include that rearrangement."}, {"member": "2 N in place of 2 O beside it", "note": "Bare: In r²SCAN charge +2 lies 1.19 eV lower, by its relaxation alone, once the defect has moved to a site nearby, which isn't counted here. With the passivant: In HSE06's charge +4 every held start rebonded, so that the defect left the site at which it was made, or spread into the glass. A level to a charge that stayed includes that rearrangement, which needn't be undone when the carrier returns. ", "HSE06": 0.71, "HISS": 1.22, "TASK": -0.4}, {"member": "N", "note": "In HSE06 these two charges are never the lowest together. In HSE06's charge +5 the passivated vacancy has moved or spread, by the test that the bare one has. Such a charge's energies and levels include that rearrangement. Bare: In r²SCAN charge +2 lies 1.22 eV lower, by its relaxation alone, once the defect has moved to a site nearby, which isn't counted here. With the passivant: In r²SCAN charge +3 lies 0.18 eV lower, by its relaxation alone, once the defect has moved to a site nearby, which isn't counted here. With the passivant: In HSE06 these atoms have left their sites in the clean stack, by up to 2.9 Å: in charge +5, N271 and O130; in charge +4 and +3, O130. The energies and levels of such a charge include that rearrangement. With the passivant: In charge +5 the atoms ended in different forms in HSE06 and r²SCAN, so part of their difference is one of structure. With the passivant: In HSE06's charge +5, +4 and −1 the stack has rebonded well beyond the defect, and an atom over 5 Å away has moved by over 1 Å. Its energy and levels include that rearrangement. ", "TASK": 0.02}, {"member": "NH", "note": "In HSE06 these two charges are never the lowest together. In HSE06's charge +6 the group has come apart, as H272 has left it. In HSE06's charge +5 the group has come apart, as H272 has left it. In HSE06's charge +4 the passivant has left the vacancy's neighbours, and bonds only to O106 and O70. The vacancy has itself moved or spread, so that charge's energies and levels include a rearrangement, which the bare defect's may lack. Bare: In r²SCAN charge +2 lies 1.22 eV lower, by its relaxation alone, once the defect has moved to a site nearby, which isn't counted here. With the passivant: In HSE06 these atoms have left their sites in the clean stack, by up to 1.8 Å: in charge +6 and +5, O70 and O245; in charge +4, O130. The energies and levels of such a charge include that rearrangement. With the passivant: In charge +2 the atoms ended in different forms in HSE06 and r²SCAN, so part of their difference is one of structure. With the passivant: In HSE06's charge +6 and +5 the stack has rebonded well beyond the defect, and an atom over 5 Å away has moved by over 1 Å. Its energy and levels include that rearrangement. With the passivant: In HSE06 the far atoms' potential fits the model of charge +6 and +5 poorly, so its correction is less sure."}]}, {"quantity": "the level +4/+2 with the passivant, in eV over the valence edge of amorphous InGaZnO₄", "methods_and_checks": ["Plane-wave PAW DFT, with waves that fade out about a cutoff of 510 eV and end at 561, the one k-point (¼, ¼, ¼) and 0.01 eV of Gaussian smearing. The meta-GGA r²SCAN and the screened hybrid HSE06 each relaxed all the atoms, at a fixed lattice. The learned potential PET-MAD proposed the forms. Each defect is in its lowest held charge, and a group such as OH is whole unless a note says otherwise. A layer's band edges are calculated apart, in the same functional on a k-mesh, and lined up by the potential at its inner atoms. They are the bulk material's, and lack a thin layer's confinement, though a monolayer's are those of the lone sheet. A crystal's have r²SCAN's shift from spin–orbit coupling, which nothing else has, and a glass's lie in the tails of its bands. Against 10 measured activation energies of H₂'s reaction with dangling bonds and of the H's loss, with zero-point terms, HSE06 was 0.35 eV off on average (16% of their size). That missed our marks, but beat predicting no change between like cases. The others' mean misses were: HISS 0.36 eV (17%), r²SCAN 0.39 eV (18%). At the Si and Ge of a channel, its barriers counted from H₂ in the gas were on average 0.33 eV too low (21%), and its energies to free an H atom 0.48 eV too high (18%). Some of the measured barriers count from H₂ dissolved in the oxide, which could move that first error by 0.1 eV (6%) either way. Those are all in Si, SiGe, SiC or SiO₂, and no other material's, passivant's or step's energy was checked. r²SCAN's anharmonic X–H stretches were on average 2.6% from 12 measured ones, some of them on free surfaces. That failed our check, as it did no better between like cases than predicting no change. Against 10 measured levels of dangling bonds at Si and SiC under SiO₂, HSE06 was 0.58 eV off on average (28% of the gap). That failed our check, as it did no better between like cases than predicting no change. On Si its +1/0 levels were on average 0.31 eV too low (28%), and its 0/−1 levels 0.13 eV too high (12%). On SiC those of a C adatom over a second-layer C, which may not be the measured centre, were 2.01 eV too high (62%). Against 46 measured levels of main-group defects in bulk crystals, placed in the middle of such stacks' channels, HSE06 gave a value for 43, and was 0.13 eV off on average (7% of the gap). That missed our marks, but beat predicting no change between like cases. Against 24 measured levels of transition metals placed likewise, HSE06 was 0.18 eV off on average (13% of the gap). That passed our check. Against 9 measured levels in insulators, which are less surely assigned, HSE06 gave a value for 7, and was 0.54 eV off on average (8% of the insulator's calculated gap), mostly too low. That missed our marks, but beat predicting no change between like cases. Against 36 measured valence offsets at insulators, HSE06 was 0.73 eV off on average (36% of their size), mostly too low. That missed our marks, but beat predicting no change between like cases. HSE06's isotropic hyperfine couplings were a median of 22% from 9 measured ones. That missed our marks, but beat predicting no change between like cases. For amorphous Al₂O₃ on amorphous InGaZnO₄, the HSE06 barrier for holes from amorphous InGaZnO₄ into amorphous Al₂O₃, as a mean over its interfaces, is 1.21 eV (127%) under one laboratory's measurement, and has the opposite sign, so which side's band edge is the higher is probably wrong here."], "members": [{"member": "2 H", "note": "In HSE06's charge +4 the passivant has left the vacancy's neighbours, and bonds only to O78 and O130. That charge's energies and levels are those of the open vacancy with the passivant beside it. In HSE06's charge +3 the passivant has left the vacancy's neighbours, and bonds only to O78 and O130. That charge's energies and levels are those of the open vacancy with the passivant beside it. Bare: In r²SCAN charge +2 lies 1.22 eV lower, by its relaxation alone, once the defect has moved to a site nearby, which isn't counted here. With the passivant: In HSE06's charge +4 the stack has rebonded well beyond the defect, and an atom over 5 Å away has moved by over 1 Å. Its energy and levels include that rearrangement."}, {"member": "N", "note": "In HSE06's charge +5 the passivated vacancy has moved or spread, by the test that the bare one has. Such a charge's energies and levels include that rearrangement. Bare: In r²SCAN charge +2 lies 1.22 eV lower, by its relaxation alone, once the defect has moved to a site nearby, which isn't counted here. With the passivant: In r²SCAN charge +3 lies 0.18 eV lower, by its relaxation alone, once the defect has moved to a site nearby, which isn't counted here. With the passivant: In HSE06 these atoms have left their sites in the clean stack, by up to 2.9 Å: in charge +5, N271 and O130; in charge +4 and +3, O130. The energies and levels of such a charge include that rearrangement. With the passivant: In charge +5 the atoms ended in different forms in HSE06 and r²SCAN, so part of their difference is one of structure. With the passivant: In HSE06's charge +5, +4 and −1 the stack has rebonded well beyond the defect, and an atom over 5 Å away has moved by over 1 Å. Its energy and levels include that rearrangement. "}]}, {"quantity": "the level +3/+2 with the passivant, in eV over the valence edge of amorphous InGaZnO₄", "methods_and_checks": ["Plane-wave PAW DFT, with waves that fade out about a cutoff of 510 eV and end at 561, the one k-point (¼, ¼, ¼) and 0.01 eV of Gaussian smearing. The meta-GGA r²SCAN and the screened hybrid HSE06 each relaxed all the atoms, at a fixed lattice. The learned potential PET-MAD proposed the forms. Each defect is in its lowest held charge, and a group such as OH is whole unless a note says otherwise. A layer's band edges are calculated apart, in the same functional on a k-mesh, and lined up by the potential at its inner atoms. They are the bulk material's, and lack a thin layer's confinement, though a monolayer's are those of the lone sheet. A crystal's have r²SCAN's shift from spin–orbit coupling, which nothing else has, and a glass's lie in the tails of its bands. Against 10 measured activation energies of H₂'s reaction with dangling bonds and of the H's loss, with zero-point terms, HSE06 was 0.35 eV off on average (16% of their size). That missed our marks, but beat predicting no change between like cases. The others' mean misses were: HISS 0.36 eV (17%), r²SCAN 0.39 eV (18%). At the Si and Ge of a channel, its barriers counted from H₂ in the gas were on average 0.33 eV too low (21%), and its energies to free an H atom 0.48 eV too high (18%). Some of the measured barriers count from H₂ dissolved in the oxide, which could move that first error by 0.1 eV (6%) either way. Those are all in Si, SiGe, SiC or SiO₂, and no other material's, passivant's or step's energy was checked. r²SCAN's anharmonic X–H stretches were on average 2.6% from 12 measured ones, some of them on free surfaces. That failed our check, as it did no better between like cases than predicting no change. Against 10 measured levels of dangling bonds at Si and SiC under SiO₂, HSE06 was 0.58 eV off on average (28% of the gap). That failed our check, as it did no better between like cases than predicting no change. On Si its +1/0 levels were on average 0.31 eV too low (28%), and its 0/−1 levels 0.13 eV too high (12%). On SiC those of a C adatom over a second-layer C, which may not be the measured centre, were 2.01 eV too high (62%). Against 46 measured levels of main-group defects in bulk crystals, placed in the middle of such stacks' channels, HSE06 gave a value for 43, and was 0.13 eV off on average (7% of the gap). That missed our marks, but beat predicting no change between like cases. Against 24 measured levels of transition metals placed likewise, HSE06 was 0.18 eV off on average (13% of the gap). That passed our check. Against 9 measured levels in insulators, which are less surely assigned, HSE06 gave a value for 7, and was 0.54 eV off on average (8% of the insulator's calculated gap), mostly too low. That missed our marks, but beat predicting no change between like cases. Against 36 measured valence offsets at insulators, HSE06 was 0.73 eV off on average (36% of their size), mostly too low. That missed our marks, but beat predicting no change between like cases. HSE06's isotropic hyperfine couplings were a median of 22% from 9 measured ones. That missed our marks, but beat predicting no change between like cases. For amorphous Al₂O₃ on amorphous InGaZnO₄, the HSE06 barrier for holes from amorphous InGaZnO₄ into amorphous Al₂O₃, as a mean over its interfaces, is 1.21 eV (127%) under one laboratory's measurement, and has the opposite sign, so which side's band edge is the higher is probably wrong here."], "members": [{"member": "2 H", "note": "In HSE06 these two charges are never the lowest together. In HSE06's charge +4 the passivant has left the vacancy's neighbours, and bonds only to O78 and O130. That charge's energies and levels are those of the open vacancy with the passivant beside it. In HSE06's charge +3 the passivant has left the vacancy's neighbours, and bonds only to O78 and O130. That charge's energies and levels are those of the open vacancy with the passivant beside it. Bare: In r²SCAN charge +2 lies 1.22 eV lower, by its relaxation alone, once the defect has moved to a site nearby, which isn't counted here. With the passivant: In HSE06's charge +4 the stack has rebonded well beyond the defect, and an atom over 5 Å away has moved by over 1 Å. Its energy and levels include that rearrangement.", "HSE06": 1.03, "HISS": 1.46, "TASK": -0.1, "r²SCAN": 0.07}, {"member": "2 N in place of 2 O beside it", "note": "Bare: In r²SCAN charge +2 lies 1.19 eV lower, by its relaxation alone, once the defect has moved to a site nearby, which isn't counted here. With the passivant: In HSE06's charge +4 every held start rebonded, so that the defect left the site at which it was made, or spread into the glass. A level to a charge that stayed includes that rearrangement, which needn't be undone when the carrier returns. ", "HSE06": 1.07, "HISS": 1.68}, {"member": "N", "note": "In HSE06 these two charges are never the lowest together. In HSE06's charge +5 the passivated vacancy has moved or spread, by the test that the bare one has. Such a charge's energies and levels include that rearrangement. Bare: In r²SCAN charge +2 lies 1.22 eV lower, by its relaxation alone, once the defect has moved to a site nearby, which isn't counted here. With the passivant: In r²SCAN charge +3 lies 0.18 eV lower, by its relaxation alone, once the defect has moved to a site nearby, which isn't counted here. With the passivant: In HSE06 these atoms have left their sites in the clean stack, by up to 2.9 Å: in charge +5, N271 and O130; in charge +4 and +3, O130. The energies and levels of such a charge include that rearrangement. With the passivant: In charge +5 the atoms ended in different forms in HSE06 and r²SCAN, so part of their difference is one of structure. With the passivant: In HSE06's charge +5, +4 and −1 the stack has rebonded well beyond the defect, and an atom over 5 Å away has moved by over 1 Å. Its energy and levels include that rearrangement. ", "HSE06": 1.34, "TASK": 0.6, "r²SCAN": 0.36}, {"member": "NH", "note": "In HSE06 these two charges are never the lowest together. In HSE06's charge +6 the group has come apart, as H272 has left it. In HSE06's charge +5 the group has come apart, as H272 has left it. In HSE06's charge +4 the passivant has left the vacancy's neighbours, and bonds only to O106 and O70. The vacancy has itself moved or spread, so that charge's energies and levels include a rearrangement, which the bare defect's may lack. Bare: In r²SCAN charge +2 lies 1.22 eV lower, by its relaxation alone, once the defect has moved to a site nearby, which isn't counted here. With the passivant: In HSE06 these atoms have left their sites in the clean stack, by up to 1.8 Å: in charge +6 and +5, O70 and O245; in charge +4, O130. The energies and levels of such a charge include that rearrangement. With the passivant: In charge +2 the atoms ended in different forms in HSE06 and r²SCAN, so part of their difference is one of structure. With the passivant: In HSE06's charge +6 and +5 the stack has rebonded well beyond the defect, and an atom over 5 Å away has moved by over 1 Å. Its energy and levels include that rearrangement. With the passivant: In HSE06 the far atoms' potential fits the model of charge +6 and +5 poorly, so its correction is less sure.", "HSE06": 0.77, "HISS": 1.24, "TASK": -0.08, "r²SCAN": -0.16}]}, {"quantity": "the level +2/+1 with the passivant, in eV over the valence edge of amorphous InGaZnO₄", "methods_and_checks": ["Plane-wave PAW DFT, with waves that fade out about a cutoff of 510 eV and end at 561, the one k-point (¼, ¼, ¼) and 0.01 eV of Gaussian smearing. The meta-GGA r²SCAN and the screened hybrid HSE06 each relaxed all the atoms, at a fixed lattice. The learned potential PET-MAD proposed the forms. Each defect is in its lowest held charge, and a group such as OH is whole unless a note says otherwise. A layer's band edges are calculated apart, in the same functional on a k-mesh, and lined up by the potential at its inner atoms. They are the bulk material's, and lack a thin layer's confinement, though a monolayer's are those of the lone sheet. A crystal's have r²SCAN's shift from spin–orbit coupling, which nothing else has, and a glass's lie in the tails of its bands. Against 10 measured activation energies of H₂'s reaction with dangling bonds and of the H's loss, with zero-point terms, HSE06 was 0.35 eV off on average (16% of their size). That missed our marks, but beat predicting no change between like cases. The others' mean misses were: HISS 0.36 eV (17%), r²SCAN 0.39 eV (18%). At the Si and Ge of a channel, its barriers counted from H₂ in the gas were on average 0.33 eV too low (21%), and its energies to free an H atom 0.48 eV too high (18%). Some of the measured barriers count from H₂ dissolved in the oxide, which could move that first error by 0.1 eV (6%) either way. Those are all in Si, SiGe, SiC or SiO₂, and no other material's, passivant's or step's energy was checked. r²SCAN's anharmonic X–H stretches were on average 2.6% from 12 measured ones, some of them on free surfaces. That failed our check, as it did no better between like cases than predicting no change. Against 10 measured levels of dangling bonds at Si and SiC under SiO₂, HSE06 was 0.58 eV off on average (28% of the gap). That failed our check, as it did no better between like cases than predicting no change. On Si its +1/0 levels were on average 0.31 eV too low (28%), and its 0/−1 levels 0.13 eV too high (12%). On SiC those of a C adatom over a second-layer C, which may not be the measured centre, were 2.01 eV too high (62%). Against 46 measured levels of main-group defects in bulk crystals, placed in the middle of such stacks' channels, HSE06 gave a value for 43, and was 0.13 eV off on average (7% of the gap). That missed our marks, but beat predicting no change between like cases. Against 24 measured levels of transition metals placed likewise, HSE06 was 0.18 eV off on average (13% of the gap). That passed our check. Against 9 measured levels in insulators, which are less surely assigned, HSE06 gave a value for 7, and was 0.54 eV off on average (8% of the insulator's calculated gap), mostly too low. That missed our marks, but beat predicting no change between like cases. Against 36 measured valence offsets at insulators, HSE06 was 0.73 eV off on average (36% of their size), mostly too low. That missed our marks, but beat predicting no change between like cases. HSE06's isotropic hyperfine couplings were a median of 22% from 9 measured ones. That missed our marks, but beat predicting no change between like cases. For amorphous Al₂O₃ on amorphous InGaZnO₄, the HSE06 barrier for holes from amorphous InGaZnO₄ into amorphous Al₂O₃, as a mean over its interfaces, is 1.21 eV (127%) under one laboratory's measurement, and has the opposite sign, so which side's band edge is the higher is probably wrong here."], "members": [{"member": "2 N in place of 2 O beside it", "note": "In HSE06 these two charges are never the lowest together. Bare: In r²SCAN charge +2 lies 1.19 eV lower, by its relaxation alone, once the defect has moved to a site nearby, which isn't counted here. With the passivant: In HSE06's charge +4 every held start rebonded, so that the defect left the site at which it was made, or spread into the glass. A level to a charge that stayed includes that rearrangement, which needn't be undone when the carrier returns. ", "HISS": 3.37, "TASK": 1.92, "r²SCAN": 1.86}, {"member": "N", "note": "In HSE06's charge +5 the passivated vacancy has moved or spread, by the test that the bare one has. Such a charge's energies and levels include that rearrangement. Bare: In r²SCAN charge +2 lies 1.22 eV lower, by its relaxation alone, once the defect has moved to a site nearby, which isn't counted here. With the passivant: In r²SCAN charge +3 lies 0.18 eV lower, by its relaxation alone, once the defect has moved to a site nearby, which isn't counted here. With the passivant: In HSE06 these atoms have left their sites in the clean stack, by up to 2.9 Å: in charge +5, N271 and O130; in charge +4 and +3, O130. The energies and levels of such a charge include that rearrangement. With the passivant: In charge +5 the atoms ended in different forms in HSE06 and r²SCAN, so part of their difference is one of structure. With the passivant: In HSE06's charge +5, +4 and −1 the stack has rebonded well beyond the defect, and an atom over 5 Å away has moved by over 1 Å. Its energy and levels include that rearrangement. ", "HSE06": 1.81, "HISS": 2.46, "TASK": 0.82, "r²SCAN": 0.87}, {"member": "NH", "note": "In HSE06 these two charges are never the lowest together. In HSE06's charge +6 the group has come apart, as H272 has left it. In HSE06's charge +5 the group has come apart, as H272 has left it. In HSE06's charge +4 the passivant has left the vacancy's neighbours, and bonds only to O106 and O70. The vacancy has itself moved or spread, so that charge's energies and levels include a rearrangement, which the bare defect's may lack. Bare: In r²SCAN charge +2 lies 1.22 eV lower, by its relaxation alone, once the defect has moved to a site nearby, which isn't counted here. With the passivant: In HSE06 these atoms have left their sites in the clean stack, by up to 1.8 Å: in charge +6 and +5, O70 and O245; in charge +4, O130. The energies and levels of such a charge include that rearrangement. With the passivant: In charge +2 the atoms ended in different forms in HSE06 and r²SCAN, so part of their difference is one of structure. With the passivant: In HSE06's charge +6 and +5 the stack has rebonded well beyond the defect, and an atom over 5 Å away has moved by over 1 Å. Its energy and levels include that rearrangement. With the passivant: In HSE06 the far atoms' potential fits the model of charge +6 and +5 poorly, so its correction is less sure.", "HSE06": 2.79, "HISS": 3.43, "TASK": 1.16, "r²SCAN": 1.54}, {"member": "S", "note": "In HSE06 these two charges are never the lowest together. Bare: In r²SCAN charge +2 lies 1.22 eV lower, by its relaxation alone, once the defect has moved to a site nearby, which isn't counted here. With the passivant: In HSE06 these atoms have left their sites in the clean stack, by up to 1.8 Å: in charge +6, In31 and O130. The energies and levels of such a charge include that rearrangement. With the passivant: In HSE06's charge +6 the stack has rebonded well beyond the defect, and an atom over 5 Å away has moved by over 1 Å. Its energy and levels include that rearrangement. ", "HISS": 3.26, "TASK": 1.42, "r²SCAN": 1.46}]}, {"quantity": "the level +2/0 with the passivant, in eV over the valence edge of amorphous InGaZnO₄", "methods_and_checks": ["Plane-wave PAW DFT, with waves that fade out about a cutoff of 510 eV and end at 561, the one k-point (¼, ¼, ¼) and 0.01 eV of Gaussian smearing. The meta-GGA r²SCAN and the screened hybrid HSE06 each relaxed all the atoms, at a fixed lattice. The learned potential PET-MAD proposed the forms. Each defect is in its lowest held charge, and a group such as OH is whole unless a note says otherwise. A layer's band edges are calculated apart, in the same functional on a k-mesh, and lined up by the potential at its inner atoms. They are the bulk material's, and lack a thin layer's confinement, though a monolayer's are those of the lone sheet. A crystal's have r²SCAN's shift from spin–orbit coupling, which nothing else has, and a glass's lie in the tails of its bands. Against 10 measured activation energies of H₂'s reaction with dangling bonds and of the H's loss, with zero-point terms, HSE06 was 0.35 eV off on average (16% of their size). That missed our marks, but beat predicting no change between like cases. The others' mean misses were: HISS 0.36 eV (17%), r²SCAN 0.39 eV (18%). At the Si and Ge of a channel, its barriers counted from H₂ in the gas were on average 0.33 eV too low (21%), and its energies to free an H atom 0.48 eV too high (18%). Some of the measured barriers count from H₂ dissolved in the oxide, which could move that first error by 0.1 eV (6%) either way. Those are all in Si, SiGe, SiC or SiO₂, and no other material's, passivant's or step's energy was checked. r²SCAN's anharmonic X–H stretches were on average 2.6% from 12 measured ones, some of them on free surfaces. That failed our check, as it did no better between like cases than predicting no change. Against 10 measured levels of dangling bonds at Si and SiC under SiO₂, HSE06 was 0.58 eV off on average (28% of the gap). That failed our check, as it did no better between like cases than predicting no change. On Si its +1/0 levels were on average 0.31 eV too low (28%), and its 0/−1 levels 0.13 eV too high (12%). On SiC those of a C adatom over a second-layer C, which may not be the measured centre, were 2.01 eV too high (62%). Against 46 measured levels of main-group defects in bulk crystals, placed in the middle of such stacks' channels, HSE06 gave a value for 43, and was 0.13 eV off on average (7% of the gap). That missed our marks, but beat predicting no change between like cases. Against 24 measured levels of transition metals placed likewise, HSE06 was 0.18 eV off on average (13% of the gap). That passed our check. Against 9 measured levels in insulators, which are less surely assigned, HSE06 gave a value for 7, and was 0.54 eV off on average (8% of the insulator's calculated gap), mostly too low. That missed our marks, but beat predicting no change between like cases. Against 36 measured valence offsets at insulators, HSE06 was 0.73 eV off on average (36% of their size), mostly too low. That missed our marks, but beat predicting no change between like cases. HSE06's isotropic hyperfine couplings were a median of 22% from 9 measured ones. That missed our marks, but beat predicting no change between like cases. For amorphous Al₂O₃ on amorphous InGaZnO₄, the HSE06 barrier for holes from amorphous InGaZnO₄ into amorphous Al₂O₃, as a mean over its interfaces, is 1.21 eV (127%) under one laboratory's measurement, and has the opposite sign, so which side's band edge is the higher is probably wrong here."], "members": [{"member": "2 N in place of 2 O beside it", "note": "Bare: In r²SCAN charge +2 lies 1.19 eV lower, by its relaxation alone, once the defect has moved to a site nearby, which isn't counted here. With the passivant: In HSE06's charge +4 every held start rebonded, so that the defect left the site at which it was made, or spread into the glass. A level to a charge that stayed includes that rearrangement, which needn't be undone when the carrier returns. ", "HSE06": 2.21, "HISS": 2.71, "TASK": 1.36, "r²SCAN": 1.31}, {"member": "NH", "note": "In HSE06's charge +6 the group has come apart, as H272 has left it. In HSE06's charge +5 the group has come apart, as H272 has left it. In HSE06's charge +4 the passivant has left the vacancy's neighbours, and bonds only to O106 and O70. The vacancy has itself moved or spread, so that charge's energies and levels include a rearrangement, which the bare defect's may lack. Bare: In r²SCAN charge +2 lies 1.22 eV lower, by its relaxation alone, once the defect has moved to a site nearby, which isn't counted here. With the passivant: In HSE06 these atoms have left their sites in the clean stack, by up to 1.8 Å: in charge +6 and +5, O70 and O245; in charge +4, O130. The energies and levels of such a charge include that rearrangement. With the passivant: In charge +2 the atoms ended in different forms in HSE06 and r²SCAN, so part of their difference is one of structure. With the passivant: In HSE06's charge +6 and +5 the stack has rebonded well beyond the defect, and an atom over 5 Å away has moved by over 1 Å. Its energy and levels include that rearrangement. With the passivant: In HSE06 the far atoms' potential fits the model of charge +6 and +5 poorly, so its correction is less sure.", "HSE06": 1.91, "HISS": 2.52, "TASK": 0.61, "r²SCAN": 0.89}, {"member": "S", "note": "Bare: In r²SCAN charge +2 lies 1.22 eV lower, by its relaxation alone, once the defect has moved to a site nearby, which isn't counted here. With the passivant: In HSE06 these atoms have left their sites in the clean stack, by up to 1.8 Å: in charge +6, In31 and O130. The energies and levels of such a charge include that rearrangement. With the passivant: In HSE06's charge +6 the stack has rebonded well beyond the defect, and an atom over 5 Å away has moved by over 1 Å. Its energy and levels include that rearrangement. ", "HSE06": 1.86, "HISS": 2.42, "TASK": 0.76, "r²SCAN": 0.9}], "agreement": {"margin": 0.05, "HISS against HSE06": {"on_each_member's_sign": {"agree": 3, "disagree": 0}, "on_each_pair's_order": {"agree": 2, "disagree": 0, "too_close_to_tell": 1}, "mean_difference": 0.557, "mean_absolute_difference_as_percent_of_the_mean_size": 27.9, "mean_absolute_difference_in_changes_between_members_as_percent_of_their_mean_size": 31.4}, "TASK against HSE06": {"on_each_member's_sign": {"agree": 3, "disagree": 0}, "on_each_pair's_order": {"agree": 2, "disagree": 0, "too_close_to_tell": 1}, "mean_absolute_difference_as_percent_of_the_mean_size": 54.3, "mean_absolute_difference_in_changes_between_members_as_percent_of_their_mean_size": 128.6}, "r²SCAN against HSE06": {"on_each_member's_sign": {"agree": 3, "disagree": 0}, "on_each_pair's_order": {"agree": 2, "disagree": 0, "too_close_to_tell": 1}, "mean_difference": -0.96, "mean_absolute_difference_as_percent_of_the_mean_size": 48.2, "mean_absolute_difference_in_changes_between_members_as_percent_of_their_mean_size": 34.3}}}, {"quantity": "the level +1/0 with the passivant, in eV over the valence edge of amorphous InGaZnO₄", "methods_and_checks": ["Plane-wave PAW DFT, with waves that fade out about a cutoff of 510 eV and end at 561, the one k-point (¼, ¼, ¼) and 0.01 eV of Gaussian smearing. The meta-GGA r²SCAN and the screened hybrid HSE06 each relaxed all the atoms, at a fixed lattice. The learned potential PET-MAD proposed the forms. Each defect is in its lowest held charge, and a group such as OH is whole unless a note says otherwise. A layer's band edges are calculated apart, in the same functional on a k-mesh, and lined up by the potential at its inner atoms. They are the bulk material's, and lack a thin layer's confinement, though a monolayer's are those of the lone sheet. A crystal's have r²SCAN's shift from spin–orbit coupling, which nothing else has, and a glass's lie in the tails of its bands. Against 10 measured activation energies of H₂'s reaction with dangling bonds and of the H's loss, with zero-point terms, HSE06 was 0.35 eV off on average (16% of their size). That missed our marks, but beat predicting no change between like cases. The others' mean misses were: HISS 0.36 eV (17%), r²SCAN 0.39 eV (18%). At the Si and Ge of a channel, its barriers counted from H₂ in the gas were on average 0.33 eV too low (21%), and its energies to free an H atom 0.48 eV too high (18%). Some of the measured barriers count from H₂ dissolved in the oxide, which could move that first error by 0.1 eV (6%) either way. Those are all in Si, SiGe, SiC or SiO₂, and no other material's, passivant's or step's energy was checked. r²SCAN's anharmonic X–H stretches were on average 2.6% from 12 measured ones, some of them on free surfaces. That failed our check, as it did no better between like cases than predicting no change. Against 10 measured levels of dangling bonds at Si and SiC under SiO₂, HSE06 was 0.58 eV off on average (28% of the gap). That failed our check, as it did no better between like cases than predicting no change. On Si its +1/0 levels were on average 0.31 eV too low (28%), and its 0/−1 levels 0.13 eV too high (12%). On SiC those of a C adatom over a second-layer C, which may not be the measured centre, were 2.01 eV too high (62%). Against 46 measured levels of main-group defects in bulk crystals, placed in the middle of such stacks' channels, HSE06 gave a value for 43, and was 0.13 eV off on average (7% of the gap). That missed our marks, but beat predicting no change between like cases. Against 24 measured levels of transition metals placed likewise, HSE06 was 0.18 eV off on average (13% of the gap). That passed our check. Against 9 measured levels in insulators, which are less surely assigned, HSE06 gave a value for 7, and was 0.54 eV off on average (8% of the insulator's calculated gap), mostly too low. That missed our marks, but beat predicting no change between like cases. Against 36 measured valence offsets at insulators, HSE06 was 0.73 eV off on average (36% of their size), mostly too low. That missed our marks, but beat predicting no change between like cases. HSE06's isotropic hyperfine couplings were a median of 22% from 9 measured ones. That missed our marks, but beat predicting no change between like cases. For amorphous Al₂O₃ on amorphous InGaZnO₄, the HSE06 barrier for holes from amorphous InGaZnO₄ into amorphous Al₂O₃, as a mean over its interfaces, is 1.21 eV (127%) under one laboratory's measurement, and has the opposite sign, so which side's band edge is the higher is probably wrong here."], "members": [{"member": "2 N in place of 2 O beside it", "note": "In HSE06 these two charges are never the lowest together. Bare: In r²SCAN charge +2 lies 1.19 eV lower, by its relaxation alone, once the defect has moved to a site nearby, which isn't counted here. With the passivant: In HSE06's charge +4 every held start rebonded, so that the defect left the site at which it was made, or spread into the glass. A level to a charge that stayed includes that rearrangement, which needn't be undone when the carrier returns. ", "HSE06": 1.5, "TASK": 0.8, "r²SCAN": 0.77}, {"member": "N", "note": "In HSE06 these two charges are never the lowest together. In HSE06's charge +5 the passivated vacancy has moved or spread, by the test that the bare one has. Such a charge's energies and levels include that rearrangement. Bare: In r²SCAN charge +2 lies 1.22 eV lower, by its relaxation alone, once the defect has moved to a site nearby, which isn't counted here. With the passivant: In r²SCAN charge +3 lies 0.18 eV lower, by its relaxation alone, once the defect has moved to a site nearby, which isn't counted here. With the passivant: In HSE06 these atoms have left their sites in the clean stack, by up to 2.9 Å: in charge +5, N271 and O130; in charge +4 and +3, O130. The energies and levels of such a charge include that rearrangement. With the passivant: In charge +5 the atoms ended in different forms in HSE06 and r²SCAN, so part of their difference is one of structure. With the passivant: In HSE06's charge +5, +4 and −1 the stack has rebonded well beyond the defect, and an atom over 5 Å away has moved by over 1 Å. Its energy and levels include that rearrangement. ", "HISS": 2.87, "TASK": 1.0, "r²SCAN": 1.25}, {"member": "NH", "note": "In HSE06 these two charges are never the lowest together. In HSE06's charge +6 the group has come apart, as H272 has left it. In HSE06's charge +5 the group has come apart, as H272 has left it. In HSE06's charge +4 the passivant has left the vacancy's neighbours, and bonds only to O106 and O70. The vacancy has itself moved or spread, so that charge's energies and levels include a rearrangement, which the bare defect's may lack. Bare: In r²SCAN charge +2 lies 1.22 eV lower, by its relaxation alone, once the defect has moved to a site nearby, which isn't counted here. With the passivant: In HSE06 these atoms have left their sites in the clean stack, by up to 1.8 Å: in charge +6 and +5, O70 and O245; in charge +4, O130. The energies and levels of such a charge include that rearrangement. With the passivant: In charge +2 the atoms ended in different forms in HSE06 and r²SCAN, so part of their difference is one of structure. With the passivant: In HSE06's charge +6 and +5 the stack has rebonded well beyond the defect, and an atom over 5 Å away has moved by over 1 Å. Its energy and levels include that rearrangement. With the passivant: In HSE06 the far atoms' potential fits the model of charge +6 and +5 poorly, so its correction is less sure.", "HSE06": 1.03, "TASK": 0.07, "r²SCAN": 0.25}, {"member": "S", "note": "In HSE06 these two charges are never the lowest together. Bare: In r²SCAN charge +2 lies 1.22 eV lower, by its relaxation alone, once the defect has moved to a site nearby, which isn't counted here. With the passivant: In HSE06 these atoms have left their sites in the clean stack, by up to 1.8 Å: in charge +6, In31 and O130. The energies and levels of such a charge include that rearrangement. With the passivant: In HSE06's charge +6 the stack has rebonded well beyond the defect, and an atom over 5 Å away has moved by over 1 Å. Its energy and levels include that rearrangement. ", "HISS": 1.59, "TASK": 0.11, "r²SCAN": 0.35}]}, {"quantity": "the level +5/+4 with the passivant, in eV over the valence edge of amorphous InGaZnO₄", "methods_and_checks": ["Plane-wave PAW DFT, with waves that fade out about a cutoff of 510 eV and end at 561, the one k-point (¼, ¼, ¼) and 0.01 eV of Gaussian smearing. The meta-GGA r²SCAN and the screened hybrid HSE06 each relaxed all the atoms, at a fixed lattice. The learned potential PET-MAD proposed the forms. Each defect is in its lowest held charge, and a group such as OH is whole unless a note says otherwise. A layer's band edges are calculated apart, in the same functional on a k-mesh, and lined up by the potential at its inner atoms. They are the bulk material's, and lack a thin layer's confinement, though a monolayer's are those of the lone sheet. A crystal's have r²SCAN's shift from spin–orbit coupling, which nothing else has, and a glass's lie in the tails of its bands. Against 10 measured activation energies of H₂'s reaction with dangling bonds and of the H's loss, with zero-point terms, HSE06 was 0.35 eV off on average (16% of their size). That missed our marks, but beat predicting no change between like cases. The others' mean misses were: HISS 0.36 eV (17%), r²SCAN 0.39 eV (18%). At the Si and Ge of a channel, its barriers counted from H₂ in the gas were on average 0.33 eV too low (21%), and its energies to free an H atom 0.48 eV too high (18%). Some of the measured barriers count from H₂ dissolved in the oxide, which could move that first error by 0.1 eV (6%) either way. Those are all in Si, SiGe, SiC or SiO₂, and no other material's, passivant's or step's energy was checked. r²SCAN's anharmonic X–H stretches were on average 2.6% from 12 measured ones, some of them on free surfaces. That failed our check, as it did no better between like cases than predicting no change. Against 10 measured levels of dangling bonds at Si and SiC under SiO₂, HSE06 was 0.58 eV off on average (28% of the gap). That failed our check, as it did no better between like cases than predicting no change. On Si its +1/0 levels were on average 0.31 eV too low (28%), and its 0/−1 levels 0.13 eV too high (12%). On SiC those of a C adatom over a second-layer C, which may not be the measured centre, were 2.01 eV too high (62%). Against 46 measured levels of main-group defects in bulk crystals, placed in the middle of such stacks' channels, HSE06 gave a value for 43, and was 0.13 eV off on average (7% of the gap). That missed our marks, but beat predicting no change between like cases. Against 24 measured levels of transition metals placed likewise, HSE06 was 0.18 eV off on average (13% of the gap). That passed our check. Against 9 measured levels in insulators, which are less surely assigned, HSE06 gave a value for 7, and was 0.54 eV off on average (8% of the insulator's calculated gap), mostly too low. That missed our marks, but beat predicting no change between like cases. Against 36 measured valence offsets at insulators, HSE06 was 0.73 eV off on average (36% of their size), mostly too low. That missed our marks, but beat predicting no change between like cases. HSE06's isotropic hyperfine couplings were a median of 22% from 9 measured ones. That missed our marks, but beat predicting no change between like cases. For amorphous Al₂O₃ on amorphous InGaZnO₄, the HSE06 barrier for holes from amorphous InGaZnO₄ into amorphous Al₂O₃, as a mean over its interfaces, is 1.21 eV (127%) under one laboratory's measurement, and has the opposite sign, so which side's band edge is the higher is probably wrong here."], "members": [{"member": "N", "note": "In HSE06's charge +5 the passivated vacancy has moved or spread, by the test that the bare one has. Such a charge's energies and levels include that rearrangement. Bare: In r²SCAN charge +2 lies 1.22 eV lower, by its relaxation alone, once the defect has moved to a site nearby, which isn't counted here. With the passivant: In r²SCAN charge +3 lies 0.18 eV lower, by its relaxation alone, once the defect has moved to a site nearby, which isn't counted here. With the passivant: In HSE06 these atoms have left their sites in the clean stack, by up to 2.9 Å: in charge +5, N271 and O130; in charge +4 and +3, O130. The energies and levels of such a charge include that rearrangement. With the passivant: In charge +5 the atoms ended in different forms in HSE06 and r²SCAN, so part of their difference is one of structure. With the passivant: In HSE06's charge +5, +4 and −1 the stack has rebonded well beyond the defect, and an atom over 5 Å away has moved by over 1 Å. Its energy and levels include that rearrangement. "}, {"member": "NH", "note": "In HSE06 these two charges are never the lowest together. In HSE06's charge +6 the group has come apart, as H272 has left it. In HSE06's charge +5 the group has come apart, as H272 has left it. In HSE06's charge +4 the passivant has left the vacancy's neighbours, and bonds only to O106 and O70. The vacancy has itself moved or spread, so that charge's energies and levels include a rearrangement, which the bare defect's may lack. Bare: In r²SCAN charge +2 lies 1.22 eV lower, by its relaxation alone, once the defect has moved to a site nearby, which isn't counted here. With the passivant: In HSE06 these atoms have left their sites in the clean stack, by up to 1.8 Å: in charge +6 and +5, O70 and O245; in charge +4, O130. The energies and levels of such a charge include that rearrangement. With the passivant: In charge +2 the atoms ended in different forms in HSE06 and r²SCAN, so part of their difference is one of structure. With the passivant: In HSE06's charge +6 and +5 the stack has rebonded well beyond the defect, and an atom over 5 Å away has moved by over 1 Å. Its energy and levels include that rearrangement. With the passivant: In HSE06 the far atoms' potential fits the model of charge +6 and +5 poorly, so its correction is less sure."}]}, {"quantity": "the level +5/+2 with the passivant, in eV over the valence edge of amorphous InGaZnO₄", "methods_and_checks": ["Plane-wave PAW DFT, with waves that fade out about a cutoff of 510 eV and end at 561, the one k-point (¼, ¼, ¼) and 0.01 eV of Gaussian smearing. The meta-GGA r²SCAN and the screened hybrid HSE06 each relaxed all the atoms, at a fixed lattice. The learned potential PET-MAD proposed the forms. Each defect is in its lowest held charge, and a group such as OH is whole unless a note says otherwise. A layer's band edges are calculated apart, in the same functional on a k-mesh, and lined up by the potential at its inner atoms. They are the bulk material's, and lack a thin layer's confinement, though a monolayer's are those of the lone sheet. A crystal's have r²SCAN's shift from spin–orbit coupling, which nothing else has, and a glass's lie in the tails of its bands. Against 10 measured activation energies of H₂'s reaction with dangling bonds and of the H's loss, with zero-point terms, HSE06 was 0.35 eV off on average (16% of their size). That missed our marks, but beat predicting no change between like cases. The others' mean misses were: HISS 0.36 eV (17%), r²SCAN 0.39 eV (18%). At the Si and Ge of a channel, its barriers counted from H₂ in the gas were on average 0.33 eV too low (21%), and its energies to free an H atom 0.48 eV too high (18%). Some of the measured barriers count from H₂ dissolved in the oxide, which could move that first error by 0.1 eV (6%) either way. Those are all in Si, SiGe, SiC or SiO₂, and no other material's, passivant's or step's energy was checked. r²SCAN's anharmonic X–H stretches were on average 2.6% from 12 measured ones, some of them on free surfaces. That failed our check, as it did no better between like cases than predicting no change. Against 10 measured levels of dangling bonds at Si and SiC under SiO₂, HSE06 was 0.58 eV off on average (28% of the gap). That failed our check, as it did no better between like cases than predicting no change. On Si its +1/0 levels were on average 0.31 eV too low (28%), and its 0/−1 levels 0.13 eV too high (12%). On SiC those of a C adatom over a second-layer C, which may not be the measured centre, were 2.01 eV too high (62%). Against 46 measured levels of main-group defects in bulk crystals, placed in the middle of such stacks' channels, HSE06 gave a value for 43, and was 0.13 eV off on average (7% of the gap). That missed our marks, but beat predicting no change between like cases. Against 24 measured levels of transition metals placed likewise, HSE06 was 0.18 eV off on average (13% of the gap). That passed our check. Against 9 measured levels in insulators, which are less surely assigned, HSE06 gave a value for 7, and was 0.54 eV off on average (8% of the insulator's calculated gap), mostly too low. That missed our marks, but beat predicting no change between like cases. Against 36 measured valence offsets at insulators, HSE06 was 0.73 eV off on average (36% of their size), mostly too low. That missed our marks, but beat predicting no change between like cases. HSE06's isotropic hyperfine couplings were a median of 22% from 9 measured ones. That missed our marks, but beat predicting no change between like cases. For amorphous Al₂O₃ on amorphous InGaZnO₄, the HSE06 barrier for holes from amorphous InGaZnO₄ into amorphous Al₂O₃, as a mean over its interfaces, is 1.21 eV (127%) under one laboratory's measurement, and has the opposite sign, so which side's band edge is the higher is probably wrong here."], "members": [{"member": "N", "note": "In HSE06's charge +5 the passivated vacancy has moved or spread, by the test that the bare one has. Such a charge's energies and levels include that rearrangement. Bare: In r²SCAN charge +2 lies 1.22 eV lower, by its relaxation alone, once the defect has moved to a site nearby, which isn't counted here. With the passivant: In r²SCAN charge +3 lies 0.18 eV lower, by its relaxation alone, once the defect has moved to a site nearby, which isn't counted here. With the passivant: In HSE06 these atoms have left their sites in the clean stack, by up to 2.9 Å: in charge +5, N271 and O130; in charge +4 and +3, O130. The energies and levels of such a charge include that rearrangement. With the passivant: In charge +5 the atoms ended in different forms in HSE06 and r²SCAN, so part of their difference is one of structure. With the passivant: In HSE06's charge +5, +4 and −1 the stack has rebonded well beyond the defect, and an atom over 5 Å away has moved by over 1 Å. Its energy and levels include that rearrangement. "}, {"member": "NH", "note": "In HSE06's charge +6 the group has come apart, as H272 has left it. In HSE06's charge +5 the group has come apart, as H272 has left it. In HSE06's charge +4 the passivant has left the vacancy's neighbours, and bonds only to O106 and O70. The vacancy has itself moved or spread, so that charge's energies and levels include a rearrangement, which the bare defect's may lack. Bare: In r²SCAN charge +2 lies 1.22 eV lower, by its relaxation alone, once the defect has moved to a site nearby, which isn't counted here. With the passivant: In HSE06 these atoms have left their sites in the clean stack, by up to 1.8 Å: in charge +6 and +5, O70 and O245; in charge +4, O130. The energies and levels of such a charge include that rearrangement. With the passivant: In charge +2 the atoms ended in different forms in HSE06 and r²SCAN, so part of their difference is one of structure. With the passivant: In HSE06's charge +6 and +5 the stack has rebonded well beyond the defect, and an atom over 5 Å away has moved by over 1 Å. Its energy and levels include that rearrangement. With the passivant: In HSE06 the far atoms' potential fits the model of charge +6 and +5 poorly, so its correction is less sure.", "HSE06": 1.26, "HISS": 1.79, "TASK": 0.27}]}]}